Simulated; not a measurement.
{"formula": "Mg7InSn2", "space_group": "I4/mmm", "property": "orbital make-up of the electronic states", "method": {"name": "r²SCAN, with Löwdin's projections of the states", "program": "our DFT code", "known_error": "In our tests on 61 crystals, our DFT code and VASP agreed within 0.05 eV on a centre and 1 point on a share nine times in ten, but another choice of orbitals often changes a share by 10 to 60% of itself, and typically moves a centre by 0.1 eV, or by 0.3 for an early metal's d and 0.7 for a metal's p."}, "notes": ["Our DFT code projects the states on free atoms' orbitals, made orthogonal by Löwdin's method, and our own script averages over energy, so counts and shares are approximate.", "A shell's centre is the mean energy of the middle 80% of its filled states, over all its element's atoms, and its marks are the means around their 10% and 90% points. Its count includes its share of the bonds, so a formally empty shell has one too.", "Energies are from the Fermi level, and states are counted down to −17 eV. A shell may have gaps between its marks, so its centre is a mean and needn't be a level. Weight in a distant band can pull a mark far out, and the centre too.", "Densities of states are of both spins, and are converged to about 5%, except beside narrow peaks and in dips. Those at the Fermi level are averaged over about 0.1 eV, so beside a steep edge they take in its tail.", "These states are calculated without spin–orbit coupling, which would split In 5p and Sn 5p."], "caution": "Some of these results are doubtful; see the notes after them.", "structure": {"cell": {"a": 4.804, "c": 21.112}, "sites": [["Mg", "2a", 0, 0, 0], ["Mg", "4d", 0, 0.5, 0.25], ["Mg", "8g", 0, 0.5, 0.0891], ["In", "2b", 0, 0, 0.5], ["Sn", "4e", 0, 0, 0.17]], "relaxed_in": "r²SCAN", "starting_structure": "a calculated one from the Alexandria database"}, "values": {"filled_shells": {"In 5s": {"electrons_per_atom": 1.6, "centre_eV": -6.12, "lower_mark_eV": -7.5, "upper_mark_eV": -2.8}, "In 5p": {"electrons_per_atom": 4.0, "centre_eV": -2.56, "lower_mark_eV": -5.0, "upper_mark_eV": -0.8}, "Sn 5s": {"electrons_per_atom": 1.7, "centre_eV": -8.14, "lower_mark_eV": -9.1, "upper_mark_eV": -4.4}, "Sn 5p": {"electrons_per_atom": 4.5, "centre_eV": -2.86, "lower_mark_eV": -4.7, "upper_mark_eV": -1.1}}, "states_at_the_fermi_level_per_eV_per_atom": 0.18, "mean_states_per_eV_per_atom_in_ranges_from_the_fermi_level": {"−1.5 to 0 eV": 0.25, "−0.3 to 0 eV": 0.15, "0 to 0.3 eV": 0.23, "0 to 1.5 eV": 0.4}, "shares_at_the_fermi_level_percent": {"Sn 5p": 8, "In 5p": 6, "In 5s": 1, "Sn 5s": 1, "the rest": 83}, "states_at_the_fermi_level_per_eV_per_atom_of_its_element": {"In 5s": 0.025, "In 5p": 0.11, "Sn 5s": 0.012, "Sn 5p": 0.069}}, "ground_state": {"method": "r²SCAN", "program": "our DFT code", "energy_above_hull_meV_per_atom": 48, "magnetic_order": "none"}, "notes_on_the_results": {"notes": ["Within 1.5 eV of the Fermi level the density of states, per eV and atom and averaged over about 0.1 eV, is highest (0.55) at +1.30 eV. Within 1.5 eV of the Fermi level it is lowest (0.15) at −0.20 eV.", "The rest of the states lies in shells that aren't named, such as most elements' outer s, or in no orbital, as between the atoms. At the Fermi level it is so large that the named shells are a poor description. Most metals' empty p shells aren't projected on, so their neighbours' counts and shares take in part of that weight."]}, "run_times": {"this_property": ["Our DFT code, r²SCAN single point with density of states (10 atoms, 8×8×8 k-mesh, 14×14×14 k-mesh for the density of states): 22 s on 16 vCPUs (AMD EPYC)."]}}